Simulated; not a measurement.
{"material": "amorphous SiO₂/largely crystalline HfO₂ with an oxide layer of 75% Pb and 25% Sr", "family": "dipole layers between amorphous silica and largely crystalline hafnia", "design": {"dopant": "Pb", "codopant": "Sr", "share": 25}, "added_cations_1e14_per_cm2": {"Pb": 5.44, "Sr": 1.81}, "method": "Learned potentials made this structure. NEP89 quenched the two films, and PET-MAD relaxed them, and then, with every mass set to 25 u, melted the middle of the stack at 5000 K, held it at 3200 K for 4.5 ps, cooled it to 1400 K in 9 ps and then to 100 K, and relaxed it. r²SCAN at 500 eV (PAW, Γ point, dipole correction) then relaxed it for up to 12 steps, towards 0.12 eV/Å. Atoms tagged 0 stayed where the potentials put them, and those tagged 2 moved as one body. The undoped stacks' and crystalline oxides' values were calculated beforehand in the DFT code, with the same PAW files. A threshold shift is the vacuum step of a blank, which is the same stack with a layer of HfO₂, less this stack's.", "check_against_measurements": "This method missed its check: for six elements, differences between mean shifts were 0.32 V off, where 0.25 was allowed and predicting no change gives 0.44. That supports a large change's direction, and not its size. The other quantities are unchecked. No measured shift was compared for Pb. Measured with Sr alone, in other stacks: the most negative of five caps of unknown dose (Kirsch et al., Applied Physics Letters, 2008), whose shifts were 0.25 to 0.6 V in size (Sivasubramani et al., VLSI Symposium 2007).", "limits": "There is no silicon channel, gate metal or fixed charge, and the layer was put at the interface by hand. The potentials have no explicit long-range electrostatics. PET-MAD's energies favour large dipoles more than r²SCAN's do, so it probably exaggerates differences between layers. The slab's free faces can set its gap. The melt's height is fixed by an assumed volume for each oxide, which the added thickness mostly repeats.", "note": "This is one small glass. Its step scatters from glass to glass by 0.6 to 1.2 V, depending on the layer, so only the mean of many is a prediction. A state's shares are as the DFT code divides it among the atoms, and another division would give other shares.", "zero_of_the_shifts": "The blank only adds HfO₂ to HfO₂, which should shift nothing, yet its vacuum step lies 0.26 ± 0.05 V from that of the stack with no layer, for an unknown cause. So the zero of these shifts is unsure by about that much, and those from the blank were mostly more negative than the measured ones.", "threshold_shift_of_all_cells_V": {"mean": -1.01, "standard_error": 0.082, "cells": 128, "mean_from_the_stack_with_no_layer": -0.745}, "r2SCAN": {"vacuum_step_hafnia_less_silica_eV": -0.749, "slab_gap_eV": 3.185, "highest_filled_state_shares": {"O": 0.7, "Si": 0.0, "Hf": 0.04, "Pb": 0.26, "Sr": 0.0}, "lowest_empty_state_shares": {"O": 0.39, "Si": 0.01, "Hf": 0.06, "Pb": 0.52, "Sr": 0.02}, "threshold_shift_V": -0.62, "largest_force_left_eV_per_angstrom": 0.083, "dopants": {"Pb": {"effective_coordination_number": 3.45, "oxygen_bond_angstrom": 2.312, "share_of_its_oxygens_on_Si": 0.22, "share_of_its_oxygens_on_Hf": 0.83}, "Sr": {"effective_coordination_number": 5.17, "oxygen_bond_angstrom": 2.529, "share_of_its_oxygens_on_Si": 0.45, "share_of_its_oxygens_on_Hf": 0.64}}, "Si_O_Si_bridges": 45, "oxygens_on_one_Si": 6, "O_O_bonds": 0}, "structure_from_the_learned_potentials": {"cell_angstrom": [10.5, 10.5, 29.0], "elements": "O O Si O O O O Si Si O O Si O O O Si O O Si Si Si O O Si O O O Si O O Si Si O O O O O Si Si O O O Si Si O O Si O O Si O O O O O O O O O Si O Si Si O O O O Si Si O O Si Hf O O O Hf Hf O O O Hf O Hf O Hf Hf O O Hf Hf O O O O Hf O O O O Hf Hf O Hf Hf O O O O O O O O O Hf Hf Hf Hf O O O O O Hf O O Hf O O O O Hf O O O Hf Hf O O O Hf O O O O Pb O Pb O O Pb O O Sr O Pb Pb O Sr Pb", "tags": "1000101110101100011011011111001100111011010100010001010111100101000010001122121211112122222221222112121221121122111212221221111111121222112212211111111111111111", "positions_angstrom": [[9.006, 4.578, 11.642], [0.514, 7.755, 7.802], [7.578, 5.099, 5.84], [5.448, 2.96, 7.194], [9.676, 3.901, 14.158], [6.96, 9.418, 5.623], [0.151, 8.557, 13.847], [9.416, 5.972, 10.965], [2.856, 0.416, 9.383], [1.35, 4.02, 5.256], [4.278, 10.151, 13.311], [0.034, 3.964, 6.24], [1.562, 1.122, 10.15], [2.883, 1.715, 12.335], [3.249, 5.728, 5.486], [6.077, 6.374, 8.094], [7.47, 6.648, 5.266], [9.736, 6.016, 9.393], [1.353, 1.482, 11.738], [3.808, 7.034, 6.25], [6.927, 2.221, 11.42], [6.552, 3.707, 10.914], [5.039, 7.69, 5.421], [9.422, 3.357, 12.65], [0.337, 6.267, 11.754], [9.008, 9.502, 12.027], [5.562, 1.538, 11.986], [5.384, 4.728, 10.49], [6.71, 7.757, 7.527], [0.316, 5.029, 7.432], [7.942, 0.346, 9.027], [4.176, 0.661, 12.062], [4.504, 6.445, 7.624], [2.979, 3.756, 7.327], [7.545, 1.37, 10.2], [3.807, 10.438, 10.63], [8.334, 7.126, 11.246], [4.164, 3.02, 8.151], [1.519, 7.141, 11.009], [0.73, 0.268, 12.624], [4.05, 3.232, 5.003], [1.769, 6.441, 9.545], [5.555, 2.891, 5.588], [0.071, 9.29, 12.426], [9.461, 0.794, 8.434], [3.743, 1.508, 8.56], [9.966, 0.881, 6.905], [8.115, 9.337, 9.592], [0.534, 10.145, 6.592], [2.902, 4.169, 5.736], [2.411, 9.718, 8.331], [6.017, 5.998, 9.67], [6.595, 4.036, 5.076], [8.119, 2.358, 12.542], [0.008, 2.388, 6.628], [0.325, 2.71, 12.033], [6.424, 8.902, 11.579], [4.185, 6.817, 14.066], [4.69, 5.238, 11.872], [0.559, 6.25, 8.443], [9.084, 4.483, 5.674], [7.921, 8.711, 11.087], [1.488, 8.949, 7.246], [4.394, 3.898, 9.503], [8.576, 0.774, 6.094], [6.12, 1.372, 5.413], [6.996, 5.216, 7.376], [7.029, 0.372, 6.349], [3.563, 5.959, 12.809], [2.605, 8.134, 6.36], [6.599, 0.377, 7.973], [6.583, 7.89, 5.903], [1.816, 1.996, 18.719], [0.622, 0.243, 18.257], [6.595, 5.485, 23.989], [1.676, 0.237, 22.183], [7.149, 2.004, 18.649], [2.787, 8.984, 22.464], [5.934, 3.634, 18.173], [9.453, 3.735, 21.984], [0.253, 7.541, 18.083], [3.892, 6.914, 16.158], [2.966, 7.116, 18.188], [4.403, 3.772, 19.757], [4.153, 1.987, 23.953], [1.782, 9.031, 18.546], [0.201, 0.233, 23.57], [4.206, 0.237, 21.989], [9.402, 1.986, 23.944], [2.79, 1.986, 22.473], [8.037, 5.484, 22.461], [9.4, 5.489, 23.94], [6.597, 8.98, 23.989], [5.798, 0.507, 18.068], [1.344, 1.985, 23.997], [5.452, 0.231, 23.574], [4.204, 3.734, 21.989], [8.36, 8.92, 20.194], [5.338, 5.71, 16.479], [6.922, 3.732, 22.182], [4.169, 7.136, 19.909], [5.45, 7.232, 23.567], [2.428, 4.952, 13.345], [5.451, 3.733, 23.574], [8.039, 1.984, 22.466], [0.386, 5.596, 19.777], [5.483, 5.653, 19.67], [1.673, 3.735, 22.183], [8.285, 1.945, 20.353], [2.103, 9.102, 16.465], [9.451, 7.233, 21.977], [6.923, 0.233, 22.179], [3.096, 5.404, 20.38], [7.67, 2.711, 16.19], [9.554, 3.435, 16.364], [0.198, 3.734, 23.572], [9.741, 7.37, 19.954], [2.787, 5.486, 22.467], [1.343, 5.487, 23.991], [9.455, 0.238, 21.982], [3.122, 0.284, 18.375], [4.201, 7.232, 21.983], [6.596, 1.981, 23.993], [4.542, 0.224, 19.821], [0.323, 2.028, 20.103], [3.028, 1.983, 20.346], [9.672, 0.248, 19.828], [0.618, 3.656, 18.132], [5.577, 2.006, 20.07], [8.61, 3.584, 18.336], [3.01, 8.966, 20.279], [0.198, 7.234, 23.564], [8.414, 5.552, 20.319], [1.67, 7.235, 22.172], [4.153, 8.982, 23.939], [8.037, 8.983, 22.459], [9.808, 3.85, 19.913], [8.486, 0.469, 18.201], [6.921, 7.234, 22.172], [1.345, 8.981, 23.989], [1.146, 5.669, 17.811], [9.402, 8.985, 23.934], [4.152, 5.487, 23.944], [2.866, 7.088, 11.858], [5.416, 8.82, 19.571], [6.922, 9.098, 17.923], [0.506, 2.145, 15.903], [5.894, 8.677, 13.66], [3.223, 3.396, 18.182], [0.395, 9.03, 20.14], [7.155, 5.602, 18.257], [2.264, 5.578, 16.074], [4.916, 8.628, 16.367], [0.41, 6.207, 14.313], [0.891, 8.638, 11.127], [5.624, 3.489, 15.974], [3.837, 10.492, 16.114], [10.088, 5.374, 16.504], [0.086, 10.251, 15.773], [2.378, 3.348, 14.941]]}, "structure_after_r2SCAN": {"cell_angstrom": [10.5, 10.5, 29.0], "elements": "O O Si O O O O Si Si O O Si O O O Si O O Si Si Si O O Si O O O Si O O Si Si O O O O O Si Si O O O Si Si O O Si O O Si O O O O O O O O O Si O Si Si O O O O Si Si O O Si Hf O O O Hf Hf O O O Hf O Hf O Hf Hf O O Hf Hf O O O O Hf O O O O Hf Hf O Hf Hf O O O O O O O O O Hf Hf Hf Hf O O O O O Hf O O Hf O O O O Hf O O O Hf Hf O O O Hf O O O O Pb O Pb O O Pb O O Sr O Pb Pb O Sr Pb", "tags": "1000101110101100011011011111001100111011010100010001010111100101000010001122121211112122222221222112121221121122111212221221111111121222112212211111111111111111", "positions_angstrom": [[9.115, 4.514, 11.602], [0.514, 7.755, 7.802], [7.578, 5.099, 5.84], [5.448, 2.96, 7.194], [9.841, 3.825, 14.071], [6.96, 9.418, 5.623], [0.274, 8.378, 13.712], [9.516, 5.928, 10.98], [2.91, 0.38, 9.372], [1.35, 4.02, 5.256], [4.493, 9.965, 13.171], [0.034, 3.964, 6.24], [1.628, 1.043, 10.162], [3.001, 1.574, 12.33], [3.249, 5.728, 5.486], [6.077, 6.374, 8.094], [7.47, 6.648, 5.266], [9.763, 6.018, 9.399], [1.458, 1.373, 11.749], [3.808, 7.034, 6.25], [7.026, 2.124, 11.368], [6.726, 3.557, 10.675], [5.039, 7.69, 5.421], [9.534, 3.278, 12.587], [0.48, 6.183, 11.703], [9.206, 9.451, 11.833], [5.633, 1.53, 11.965], [5.548, 4.621, 10.407], [6.71, 7.757, 7.527], [0.316, 5.029, 7.432], [7.98, 0.246, 8.986], [4.313, 0.549, 12.001], [4.504, 6.445, 7.624], [2.979, 3.756, 7.327], [7.624, 1.135, 10.263], [3.918, 10.38, 10.556], [8.433, 7.081, 11.274], [4.164, 3.02, 8.151], [1.672, 7.024, 10.937], [0.884, 0.132, 12.627], [4.05, 3.232, 5.003], [1.834, 6.362, 9.453], [5.555, 2.891, 5.588], [0.225, 9.169, 12.327], [9.461, 0.794, 8.434], [3.743, 1.508, 8.56], [9.966, 0.881, 6.905], [8.278, 9.199, 9.401], [0.534, 10.145, 6.592], [2.902, 4.169, 5.736], [2.411, 9.718, 8.331], [6.088, 5.967, 9.656], [6.595, 4.036, 5.076], [8.193, 2.325, 12.505], [0.008, 2.388, 6.628], [0.406, 2.582, 11.988], [6.585, 8.96, 11.343], [4.419, 6.67, 13.855], [4.955, 5.049, 11.843], [0.559, 6.25, 8.443], [9.084, 4.483, 5.674], [8.086, 8.663, 10.933], [1.488, 8.949, 7.246], [4.436, 3.888, 9.487], [8.576, 0.774, 6.094], [6.12, 1.372, 5.413], [6.996, 5.216, 7.376], [7.029, 0.372, 6.349], [3.762, 5.781, 12.658], [2.605, 8.134, 6.36], [6.599, 0.377, 7.973], [6.583, 7.89, 5.903], [2.484, 1.644, 18.446], [1.293, -0.074, 17.941], [7.284, 5.124, 23.652], [2.365, -0.124, 21.846], [7.805, 1.651, 18.278], [3.476, 8.623, 22.128], [6.574, 3.31, 17.858], [10.142, 3.374, 21.647], [0.909, 7.192, 17.792], [4.424, 6.661, 15.931], [3.598, 6.803, 17.917], [5.076, 3.412, 19.417], [4.842, 1.626, 23.616], [2.426, 8.682, 18.256], [0.889, -0.128, 23.233], [4.895, -0.124, 21.652], [10.09, 1.625, 23.607], [3.479, 1.625, 22.136], [8.726, 5.123, 22.124], [10.089, 5.128, 23.603], [7.285, 8.619, 23.652], [6.455, 0.147, 17.738], [2.033, 1.624, 23.66], [6.14, -0.13, 23.237], [4.892, 3.373, 21.652], [9.021, 8.582, 19.855], [5.863, 5.423, 16.132], [7.611, 3.371, 21.845], [4.849, 6.781, 19.598], [6.139, 6.87, 23.23], [2.628, 4.766, 13.159], [6.14, 3.372, 23.238], [8.728, 1.622, 22.129], [1.032, 5.25, 19.522], [6.16, 5.3, 19.376], [2.362, 3.374, 21.846], [8.952, 1.566, 19.997], [2.667, 8.742, 16.154], [10.139, 6.872, 21.64], [7.612, -0.128, 21.842], [3.756, 5.039, 20.018], [8.254, 2.298, 16.01], [10.097, 3.142, 16.103], [0.887, 3.373, 23.235], [10.372, 7.03, 19.623], [3.476, 5.125, 22.13], [2.031, 5.126, 23.654], [10.144, -0.123, 21.645], [3.772, -0.089, 18.097], [4.89, 6.871, 21.646], [7.284, 1.62, 23.656], [5.237, -0.154, 19.482], [0.994, 1.668, 19.815], [3.72, 1.647, 20.024], [10.315, -0.098, 19.487], [1.278, 3.288, 17.851], [6.25, 1.644, 19.717], [9.235, 3.268, 18.061], [3.702, 8.605, 19.965], [0.887, 6.873, 23.227], [9.065, 5.209, 19.977], [2.359, 6.874, 21.835], [4.842, 8.621, 23.602], [8.726, 8.622, 22.122], [10.474, 3.49, 19.602], [9.18, 0.131, 17.812], [7.61, 6.873, 21.835], [2.034, 8.62, 23.652], [1.794, 5.311, 17.591], [10.091, 8.624, 23.597], [4.84, 5.126, 23.607], [3.068, 6.895, 11.688], [6.096, 8.425, 19.16], [7.528, 8.754, 17.452], [1.06, 1.955, 15.473], [6.13, 8.415, 13.387], [3.894, 3.016, 17.83], [1.058, 8.688, 19.821], [7.803, 5.277, 17.936], [2.823, 5.309, 15.83], [5.48, 8.389, 16.044], [0.775, 6.066, 14.266], [1.101, 8.54, 11.06], [6.21, 3.173, 15.672], [4.328, 10.232, 15.81], [10.666, 5.055, 16.361], [0.573, 10.039, 15.582], [2.965, 3.133, 14.728]]}, "run_times": ["melt and quench of 2 cells with the learned potential PET-MAD, 64 runs (160 atoms): 2,044 to 4,398 s each on 4 vCPUs (AMD EPYC, Intel Xeon).", "r²SCAN relaxation, 128 runs (160 atoms): 132 to 1,260 s each on 16 vCPUs (AMD EPYC, Intel Xeon).", "HSE06 single point, 4 runs (160 atoms): 402 to 963 s each on 16 vCPUs (AMD EPYC, Intel Xeon)."]}